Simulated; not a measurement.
{"formula": "FeIn2AlO6", "space_group": "R3", "property": "electronic permittivity and Born charges", "method": {"name": "HSE06 perturbation theory, with the ions held, on the structure from r²SCAN+U (U = 2.5 eV on Fe), in its magnetic order and averaged over that order's domains", "program": "dft", "known_error": "In our tests of HSE06 on 15 magnetic insulators, beside four in which it gave no value or didn't finish, the electronic permittivity was typically 6% from the measured one, and no crystal's mean error was much over 10%, except in two compounds of Eu, whose values were 20 and 51% too high."}, "notes": ["The indices and the reflectance, at normal incidence, hold well below the gap and above the vibrations, and the polarisability is by Clausius and Mossotti's relation. A single permittivity is a mean over directions, and the single index and the reflectance follow from the mean electronic permittivity. The principal indices are listed lowest first, and the birefringence is their spread.", "Tensors have x along a and y in the plane of a and b, and a Born tensor is that of the atom at its site's listed position, with a row for each direction of the field. An element's sites are numbered in the structure's order.", "The structure's stability wasn't tested in HSE06.", "The remaining notes are on the crystal's structure and ground state.", "In our tests on oxides, the gap in r²SCAN with a U missed measured ones by 0.5 eV on average, and was about as often too wide as too narrow.", "r²SCAN+U can choose the wrong magnetic order, or give one to a crystal that really has none."], "structure": {"cell": {"a": 5.222, "c": 13.735}, "sites": [["Fe", "3a", 0, 0, 0], ["In", "3a", 0, 0, 0.2173], ["In", "3a", 0, 0, 0.7218], ["Al", "3a", 0, 0, 0.5046], ["O", "9b", 0.0031, 0.3854, 0.77], ["O", "9b", 0.0255, 0.6292, 0.2655]], "relaxed_in": "r²SCAN+U (U = 2.5 eV on Fe)", "starting_structure": "a calculated one from the Alexandria database"}, "values": {"electronic_permittivity": 4.29, "refractive_index": 2.07, "principal_refractive_indices": [2.022, 2.096, 2.096], "birefringence": 0.075, "reflectance_below_the_gap": 0.122, "electronic_polarisability_Å3_per_formula_unit": 13.5, "electronic_permittivity_tensor": [[4.39, 0, 0], [0, 4.39, 0], [0, 0, 4.09]], "born_charges_e": [{"site": "Fe", "mean": 3.62, "tensor": [[3.73, -0.22, 0], [0.22, 3.73, 0], [0, 0, 3.39]]}, {"site": "In1", "mean": 3.43, "tensor": [[3.39, 0.05, 0], [-0.05, 3.39, 0], [0, 0, 3.52]]}, {"site": "In2", "mean": 3.37, "tensor": [[3.53, 0.18, 0], [-0.18, 3.53, 0], [0, 0, 3.06]]}, {"site": "Al", "mean": 3.38, "tensor": [[3.37, -0.12, 0], [0.12, 3.37, 0], [0, 0, 3.39]]}, {"site": "O1", "mean": -2.26, "tensor": [[-2.19, -0.16, 0.42], [-0.2, -2.34, -0.02], [0.48, -0.08, -2.26]]}, {"site": "O2", "mean": -2.34, "tensor": [[-2.41, -0.29, 0.19], [-0.32, -2.41, 0.49], [0.15, 0.64, -2.2]]}]}, "ground_state": {"method": "r²SCAN+U", "program": "dft", "energy_above_hull_meV_per_atom": 60, "magnetic_order": "antiferromagnetic"}, "run_times": {"this_property": ["HSE06 single point (20 atoms, 24 k-points, spin-polarised): 69 s on 16 vCPUs (Intel Xeon).", "HSE06 DFPT permittivity and Born charges with their ground state (20 atoms, 24 k-points, further k-points of its own for the field's response, spin-polarised): 12 min on 32 vCPUs (Intel Xeon).", "Together these used 6.5 vCPU-hours."]}}